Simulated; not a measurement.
{"formula": "Y6MgRu5", "space_group": "Immm", "property": "optical response and colour of a metal", "method": {"name": "r²SCAN", "program": "dft", "known_error": "In our tests on 21 metals, its reflectance near 633 nm missed the measured one by 4 percentage points in the median, but by 19 to 28 in copper, TiN and AuAl₂, and in an earlier test by 38 in VN."}, "notes": ["The spectrum is that of independent particles, without local fields or spin–orbit coupling. The free electrons' damping isn't calculated, but taken as 0.1 eV. The transitions between bands are smeared by 0.1 eV, and their lifetimes, which would smooth peaks and dips, are left out.", "A reflectance is a flat surface's at normal incidence, and the colour is that of its mirror reflection in daylight. They and ε are means over polarisations. The film is free-standing and has that mean ε, and the sunlight is AM1.5G. The sphere is far smaller than the wavelength, and a value for a range is a mean over photon energy. The dip is the lowest clear local minimum from 390 to 750 nm, and its place is only rough.", "The lowest plasmon is taken as the first energy at which ε₁ rises through zero with an ε₂ under 2, or under 5 if that zero is sharp. The strongest peak of energy loss can lie far higher. Over 8 eV ε₁ often grazes zero, so the plasmon can be many eV wide, and another zero could have counted. Its energy hasn't been tested against measurement."], "structure": {"cell": {"a": 4.876, "b": 6.925, "c": 14.526}, "sites": [["Y", "4g", 0, 0.2673, 0], ["Y", "8l", 0, 0.2413, 0.3268], ["Mg", "2b", 0, 0.5, 0.5], ["Ru", "2c", 0.5, 0.5, 0], ["Ru", "4i", 0, 0, 0.1614], ["Ru", "4j", 0.5, 0, 0.3333]], "relaxed_in": "r²SCAN", "starting_structure": "a calculated one from the Alexandria database"}, "values": {"unscreened_plasma_energy_of_free_electrons_eV": 4.14, "least_unscreened_plasma_energy_over_polarisations_eV": 3.87, "polarisation_of_plasmon_and_onset": "none, as they are those of the mean ε", "lowest_plasmon_eV": 11.29, "interband_onset_eV": null, "reflectance_percent": {"450 nm": 39, "550 nm": 46, "633 nm": 54, "650 nm": 55}, "permittivity_at_633_nm": {"ε1": -3.6, "ε2": 14}, "dip_in_reflectance": {"wavelength_nm": 450, "reflectance_percent": 39}, "interband_ε2": {"0.5 eV": 72, "0.75 eV": 50, "1 eV": 37, "1.25 eV": 22, "1.5 eV": 18, "2 eV": 13, "3 eV": 12, "5 eV": 8.8}, "plasmonic_quality_−ε1/ε2_at_633_nm": 0.26, "colour_CIELAB": {"L*": 74, "a*": 4, "b*": 8, "C*": 9}, "sunlight_absorbed_by_an_opaque_piece_percent": 42, "daylight_through_a_10_nm_film_percent": 35, "width_of_hyperbolic_range_eV": 0.0, "absorption_of_a_small_sphere_in_water_um2_per_um3": {"400 to 700 nm": 19, "700 to 1350 nm": 6.2}, "mean_interband_ε2_from_800_to_2500_nm": 37}, "ground_state": {"method": "r²SCAN", "program": "dft", "energy_above_hull_meV_per_atom": 31, "magnetic_order": "none"}, "notes_on_the_results": {"notes": ["The free electrons' plasma energy is 4.14 eV (4.3 along a, 4.2 along b and 3.9 along c). The mean ε₁ first rises through zero at 2.34 eV, but with an ε₂ of 11 that is too damped to count as a plasmon. The lowest zero that is sharp, or has little loss, is the plasmon at 11.29 eV.", "Up to 8 eV, the mean ε₂ of the transitions between bands has a local peak of 15 at 3.7 eV. It is already over 1 at 0.3 eV, the lowest energy that is looked at, so no onset is given. A clear window, in which it stays under 1 just above the plasmon, is looked for only where the plasmon lies under 5 eV.", "At 633 nm, depending on the polarisation, it reflects 51% along a, 53% along b and 57% along c, a contrast of 6 points.", "The absorption of a small sphere of it in water has no strong, clear peak between 0.5 and 5 eV, but rises to 61 μm² per μm³ by 5 eV. The sphere's plasmon needs ε₁ near −3.5 and a small ε₂.", "From 2.28 eV to 2.44 eV, ε₁ is negative for one polarisation and positive for another. But to count as hyperbolic it has to be larger in size than ε₂ in both, and no such range is 0.05 eV wide. Within that stretch it comes nearest at 2.35 eV, where ε is 0.95 + 10i along a, −1.0 + 11i along b and 0.23 + 12i along c."]}, "run_times": {"this_property": ["r²SCAN single point with independent-particle optics (12 atoms, 243 k-points, 206 bands, k·p interpolation between the k-points): 2.9 min on 4 vCPUs (AMD EPYC)."]}}